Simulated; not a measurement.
{"formula": "Sc3Co2Ga9", "space_group": "Immm", "property": "electric field gradients and quadrupole couplings", "method": {"name": "r²SCAN", "program": "dft", "known_error": "In our tests on 74 crystals, none a known magnet or with a U, 83 quadrupole couplings lay typically 10% from the measured ones, but small ones can be far off, and in four salts with nearly degenerate d orbitals Fe's Mössbauer splittings were mostly 1.6 to 3 times too large."}, "notes": ["The gradients are for atoms at rest. Vzz is the tensor's principal value of largest size. A coupling is the size of eQVzz/h, for the isotope's tabulated quadrupole moment Q (Stone, IAEA, INDC(NDS)-0833, 2021). A site's number counts its element's sites in the structure's order.", "The remaining notes are on the crystal's structure and ground state.", "r²SCAN puts the magnetic metals Cr, Fe and Co too low in energy beside many of their compounds, so one that has been made can seem unstable, most of all where that element is among its competing phases.", "r²SCAN can give a metal moments that are too large, or that the real one lacks, and can choose the wrong order."], "caution": "Some of these results are doubtful; see the notes after them.", "structure": {"cell": {"a": 4.048, "b": 9.271, "c": 11.744}, "sites": [["Sc", "2a", 0, 0, 0], ["Sc", "4i", 0, 0, 0.3027], ["Co", "4h", 0, 0.169, 0.5], ["Ga", "2d", 0.5, 0, 0.5], ["Ga", "8l", 0, 0.2864, 0.1339], ["Ga", "8l", 0, 0.3659, 0.3524]], "relaxed_in": "r²SCAN", "starting_structure": "a calculated one from the Alexandria database"}, "values": {"sites": {"Sc1": {"Vzz_1e21_V_per_m2": -1.83, "asymmetry": 0.93, "isotope": "45Sc", "quadrupole_coupling_size_MHz": 9.72, "highest_NQR_line_MHz": 1.89}, "Sc2": {"Vzz_1e21_V_per_m2": -2.11, "asymmetry": 0.09, "isotope": "45Sc", "quadrupole_coupling_size_MHz": 11.2, "highest_NQR_line_MHz": 2.41}, "Co": {"Vzz_1e21_V_per_m2": 1.74, "asymmetry": 0.15, "isotope": "59Co", "quadrupole_coupling_size_MHz": 17.6, "highest_NQR_line_MHz": 3.77}, "Ga1": {"Vzz_1e21_V_per_m2": -5.85, "asymmetry": 0.75, "Vzz_axis": "along a", "isotope": "69Ga", "quadrupole_coupling_size_MHz": 24.2, "highest_NQR_line_MHz": 13.2}, "Ga2": {"Vzz_1e21_V_per_m2": 4.71, "asymmetry": 0.57, "isotope": "69Ga", "quadrupole_coupling_size_MHz": 19.5, "highest_NQR_line_MHz": 10.2}, "Ga3": {"Vzz_1e21_V_per_m2": 3.28, "asymmetry": 0.18, "Vzz_axis": "at 68° to its shortest bond (to Ga)", "isotope": "69Ga", "quadrupole_coupling_size_MHz": 13.6, "highest_NQR_line_MHz": 6.82}}}, "ground_state": {"method": "r²SCAN", "program": "dft", "energy_above_hull_meV_per_atom": 32, "magnetic_order": "antiferromagnetic"}, "notes_on_the_results": {"notes": ["By Löwdin's projections, Ga1's p orbital along the axis of Vzz holds 0.97 electrons, and the two across it 0.75 each on average; Ga2's p orbital along the axis of Vzz holds 0.71 electrons, and the two across it 0.83 each on average; Ga3's p orbital along the axis of Vzz holds 0.76 electrons, and the two across it 0.83 each on average. These counts move charge from anions to cations, so they compare only between sites with like neighbours, and to about 0.03 electron. In our tests such counts followed large changes of a gradient, but not always those of about 10%.", "At Sc1, Sc2 and Co, a coarser mesh of k-points may change the gradient by up to a quarter, or by 0.04 × 10²¹ V/m² where it is small.", "The gradients are those of the magnetic state, whose order, uneven filling of the orbitals or slight distortion can give a site a gradient or an asymmetry that the structure's symmetry forbids. Where it makes a site's atoms differ, the largest is given. Vzz runs from +3.17 to +3.28 at Ga3. An NQR line leaves out the hyperfine field of that order, which would split it.", "Where the asymmetry is near 1, Vzz's sign and axis say little."]}, "run_times": {"this_property": ["r²SCAN single point with electric field gradients, 2 runs (28 atoms, spin-polarised): 82 s (120 k-points) and 2.1 min (240 k-points) on 16 vCPUs (AMD EPYC).", "r²SCAN single point (28 atoms, 288 k-points, spin-polarised): 2.9 min on 16 vCPUs (AMD EPYC).", "Together these used 1.7 vCPU-hours."]}}